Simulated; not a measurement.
{"formula": "GaAl4Sb5", "space_group": "Imm2", "property": "Raman spectrum", "method": {"name": "harmonic modes at Γ, from force constants by displacements in r²SCAN+rVV10, and Born charges and Raman tensors by perturbation theory in r²SCAN, with Placzek's formula for a powder's areas at 532 nm and 300 K, off resonance", "program": "The DFT code, with our own scripts for the modes, their symmetries and their areas", "known_error": "In our tests on 40 insulators, half of 110 measured Raman lines were met within 1.4%, and nine in ten within 7%; the line of largest area was the one that is measured strongest in 8 of 10 crystals (whose spectra we took from memory), and no efficiency was set against a measured one."}, "notes": ["Strongest means of largest area. Widths aren't calculated, and a narrow line may stand taller.", "Only a few kinds of bond are examined in naming a mode's motion, so it may also stretch others.", "The values leave out spin–orbit coupling.", "The remaining notes are on the crystal's structure and ground state.", "The gap in r²SCAN+rVV10 is typically 20 to 30% too narrow, by our tests.", "With spin–orbit coupling a gap in r²SCAN+rVV10 is usually too narrow, so it needn't be nearer the real one than the gap without."], "caution": "Some of these results are doubtful; see the notes after them.", "values": {"lines_allowed_by_symmetry": 27, "strongest_line_cm-1": 317, "strongest_line_percent_of_area": 15, "strongest_line_efficiency_1e-9_per_cm_per_sr": 590, "total_efficiency_1e-9_per_cm_per_sr": 4000, "lines": [{"frequency_cm-1": 53, "symmetry": "B1", "area_percent_of_strongest": 7, "kinetic_energy_and_motion": "Sb 71%, Ga 21%"}, {"frequency_cm-1": 57, "symmetry": "A2", "area_percent_of_strongest": "<1", "kinetic_energy_and_motion": "Sb 83%, Al 17%"}, {"frequency_cm-1": 66, "symmetry": "B1", "area_percent_of_strongest": 7, "kinetic_energy_and_motion": "Sb 77%"}, {"frequency_cm-1": 69, "symmetry": "A2", "area_percent_of_strongest": "<1", "kinetic_energy_and_motion": "Sb 83%, Al 17%"}, {"frequency_cm-1": 75, "symmetry": "A1", "area_percent_of_strongest": 16, "kinetic_energy_and_motion": "Sb 74%, Ga 16%"}, {"frequency_cm-1": 80, "symmetry": "B2", "area_percent_of_strongest": 9, "kinetic_energy_and_motion": "Sb 80%"}, {"frequency_cm-1": 87, "symmetry": "B2", "area_percent_of_strongest": 9, "kinetic_energy_and_motion": "Sb 73%, Ga 17%"}, {"frequency_cm-1": 93, "symmetry": "A1", "area_percent_of_strongest": 3, "kinetic_energy_and_motion": "Sb 83%, Al 16%"}, {"frequency_cm-1": 114, "symmetry": "B2", "area_percent_of_strongest": 5, "kinetic_energy_and_motion": "Sb 87%"}, {"frequency_cm-1": 115, "symmetry": "A1", "area_percent_of_strongest": 13, "kinetic_energy_and_motion": "Sb 90%"}, {"frequency_cm-1": 148, "symmetry": "B2", "area_percent_of_strongest": "<1", "kinetic_energy_and_motion": "Sb 99%"}, {"frequency_cm-1": 149, "symmetry": "A1", "area_percent_of_strongest": 20, "kinetic_energy_and_motion": "Sb 99%"}, {"frequency_cm-1": 207, "symmetry": "B2", "area_percent_of_strongest": 35, "kinetic_energy_and_motion": "Ga 64%, Sb 35%; stretches Ga–Sb"}, {"frequency_cm-1": 209, "symmetry": "B1", "area_percent_of_strongest": 79, "kinetic_energy_and_motion": "Ga 61%, Sb 39%; stretches Ga–Sb"}, {"frequency_cm-1": 213, "symmetry": "A1", "area_percent_of_strongest": 41, "kinetic_energy_and_motion": "Ga 72%, Sb 27%; stretches Ga–Sb"}, {"frequency_cm-1": 294, "symmetry": "A1", "area_percent_of_strongest": 3, "kinetic_energy_and_motion": "Al 84%, Sb 16%; stretches Al–Sb"}, {"frequency_cm-1": 296, "symmetry": "A2", "area_percent_of_strongest": "<1", "kinetic_energy_and_motion": "Al 83%, Sb 17%; stretches Al–Sb"}, {"frequency_cm-1": 300, "symmetry": "B2", "area_percent_of_strongest": "<1", "kinetic_energy_and_motion": "Al 86%; stretches Al–Sb"}, {"frequency_cm-1": 302, "symmetry": "B1", "area_percent_of_strongest": "<1", "kinetic_energy_and_motion": "Al 83%, Sb 17%; stretches Al–Sb"}, {"frequency_cm-1": 306, "symmetry": "A1", "area_percent_of_strongest": 29, "kinetic_energy_and_motion": "Al 88%; stretches Al–Sb"}, {"frequency_cm-1": 308, "symmetry": "A2", "area_percent_of_strongest": 1, "kinetic_energy_and_motion": "Al 83%, Sb 17%; stretches Al–Sb"}, {"frequency_cm-1": 316, "symmetry": "B2", "area_percent_of_strongest": 81, "kinetic_energy_and_motion": "Al 82%, Sb 18%; stretches Al–Sb"}, {"frequency_cm-1": 317, "symmetry": "B1", "area_percent_of_strongest": 100, "kinetic_energy_and_motion": "Al 82%, Sb 18%; stretches Al–Sb"}, {"frequency_cm-1": 318, "symmetry": "B2", "area_percent_of_strongest": 87, "kinetic_energy_and_motion": "Al 86%; stretches Al–Sb"}, {"frequency_cm-1": 320, "symmetry": "A1", "area_percent_of_strongest": 93, "kinetic_energy_and_motion": "Al 85%, Sb 15%; stretches Al–Sb"}, {"frequency_cm-1": 323, "symmetry": "A1", "area_percent_of_strongest": 38, "kinetic_energy_and_motion": "Al 92%; stretches Al–Sb"}, {"frequency_cm-1": 327, "symmetry": "B2", "area_percent_of_strongest": 2, "kinetic_energy_and_motion": "Al 98%; stretches Al–Sb"}], "optical_modes_by_where_symmetry_allows_them": {"Raman": "4A2", "Raman and infrared": "9A1 + 5B1 + 9B2"}, "mean_electronic_permittivity": 10.92}, "structure": {"cell": {"a": 4.35, "b": 21.729, "c": 6.142}, "sites": [["Ga", "2a", 0, 0, 0], ["Al", "4d", 0, 0.1996, 0.0005], ["Al", "4d", 0, 0.4004, 0.0001], ["Sb", "2b", 0, 0.5, 0.7476], ["Sb", "4d", 0, 0.0994, 0.7503], ["Sb", "4d", 0, 0.2999, 0.7506]], "relaxed_in": "r²SCAN+rVV10", "starting_structure": "a calculated one from the Materials Project"}, "ground_state": {"method": "r²SCAN+rVV10", "program": "dft", "energy_above_hull_meV_per_atom": 1, "magnetic_order": "none"}, "notes_on_the_results": {"notes": ["The line at 320 cm⁻¹ is 93% as strong as the strongest, so a small error could make them change places.", "A spectrum might not resolve the strongest and the lines at 316.1 and 317.8 cm⁻¹. As one line, they would have an efficiency of 1568 × 10⁻⁹ per cm and steradian, but only vibrations that symmetry makes equal count as one line here.", "In the vibration at 317 cm⁻¹, with the largest move of an atom taken as 0.1 Å, the first-order changes of length include −0.10 to +0.10 Å for Al–Sb (2.66 to 2.67 Å long).", "For the three strongest lines, the sites with at least 15% of the kinetic energy are: Al1 (46%) and Al2 (36%) in the B1 line at 317 cm⁻¹; Al1 (61%) and Al2 (24%) in the A1 line at 320 cm⁻¹; Al1 (51%) and Al2 (35%) in the B2 line at 318 cm⁻¹. An element's sites are numbered in the structure's order.", "With a least direct gap of only 1.52 eV in r²SCAN+rVV10, the Raman strengths are rough, and in our test a gap of 1.2 eV gave ZnO the wrong strongest line. They grow fast as a gap narrows, so any error in the gap shows in them, and a laser of 2.33 eV that is near the real gap, or above it, gives other strengths, by resonance.", "Polar modes are given at their transverse frequencies, with only the Raman area that is scattered within about 15 cm⁻¹ of those. Their longitudinal and oblique waves scatter at other frequencies, up to 335 cm⁻¹, and are left out of the lines, the total and the shares.", "A separate calculation of its harmonic spectrum, by frozen waves, found no imaginary mode at its own wavevectors."]}, "run_times": {"this_property": ["r²SCAN+rVV10 finite-difference Γ-point phonons with their ground state (10 atoms, 64 k-points): 90 s on 16 vCPUs (Intel Xeon).", "r²SCAN DFPT permittivity and Born charges with their ground state (10 atoms, 64 k-points, 432-point k-mesh for the density and further k-points of its own for the field's response): 61 s on 16 vCPUs (Intel Xeon).", "r²SCAN DFPT Raman tensors and χ⁽²⁾ with their ground state (10 atoms, 48 k-points, 384-point k-mesh for the density and further k-points of its own for the field's response): 9.7 min on 16 vCPUs (AMD EPYC).", "Together these used 3.3 vCPU-hours."]}}